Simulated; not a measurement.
{"material": "amorphous Sb₂₉Ge₂₁In₁₀Se₄₀", "nominal_atomic_percent": {"Ge": 21.0, "In": 10.0, "Sb": 29.0, "Se": 40.0}, "how_its_cells_were_made": "A learned potential (a NEP) cooled 6 melts of about 100 atoms (starting temperature 1200 K) at 0.7 K/ps, under 0.3 GPa, and another, PET-MAD, annealed them. VASP, in r²SCAN+rVV10 without spin, then relaxed each glass's atoms and volume at 0 K. The melts were cooled under a load, which was chosen to bring six trial glasses near their measured densities. So fast a quench leaves more disorder than a real glass has, and the composition may really crystallise or unmix.", "cell": "Number 5 of 6. One cell's values scatter about the glass's.", "atoms_in_the_cell": {"Ge": 21, "In": 10, "Sb": 28, "Se": 39}, "structure": {"method": "A learned potential's quench, last relaxed in r²SCAN+rVV10 by our DFT code.", "cubic_cell_side_angstrom": 14.162, "positions_angstrom": {"Ge": [[0.69, 8.75, 13.97], [6.04, 2.24, 7.61], [2.93, 5.64, 12.96], [8.44, 1.7, 7.18], [4.75, 10.08, 0.16], [5.43, 12.4, 13.19], [11.98, 2.13, 11.48], [6.4, 6.33, 10.74], [12.14, 0.39, 13.21], [3.83, 8.17, 2.13], [1.54, 11.7, 6.6], [8.61, 14.07, 12.04], [12.64, 9.87, 0.09], [1.97, 0.65, 12.55], [12.17, 5.99, 6.83], [5.56, 4.02, 11.11], [1.66, 12.55, 8.93], [10.94, 9.25, 8.95], [6.55, 5.68, 3.34], [7.98, 0.27, 3.35], [9.55, 1.33, 4.91]], "In": [[6.13, 6.14, 14.13], [9.18, 9.87, 12.76], [7.7, 10.64, 2.78], [1.38, 2.5, 10.71], [11.07, 12.11, 3.45], [1.9, 8.08, 6.32], [5.99, 12.71, 9.02], [13.66, 11.34, 12.14], [1.39, 10.98, 3.24], [0.2, 7.34, 10.03]], "Sb": [[4.59, 0.1, 6.78], [9.36, 12.06, 6.8], [12.12, 1.33, 8.84], [6.19, 1.7, 1.96], [10.45, 3.65, 3.94], [9.96, 3.31, 8.61], [12.88, 5.11, 9.2], [1.44, 3.37, 1.28], [4.78, 4.2, 6.29], [3.65, 10.94, 9.69], [10.66, 5.78, 11.71], [13.95, 1.42, 2.52], [10.71, 8.13, 0.97], [3.82, 11.99, 2.04], [3.9, 0.54, 3.66], [11.42, 7.96, 3.68], [7.85, 6.44, 8.55], [13.04, 2.87, 4.82], [9.75, 3.45, 0.79], [9.52, 3.13, 11.91], [5.35, 11.05, 4.3], [13.56, 5.7, 4.53], [11.79, 5.52, 0.22], [9.77, 5.03, 6.33], [4.64, 7.78, 12.28], [0.25, 2.94, 8.16], [8.28, 9.09, 9.59], [5.62, 7.02, 6.83]], "Se": [[2.38, 2.71, 3.72], [11.53, 1.31, 1.21], [0.63, 6.71, 12.64], [7.27, 11.99, 11.49], [3.79, 10.81, 7.03], [1.92, 10.35, 12.73], [6.01, 3.6, 13.37], [6.59, 3.57, 4.49], [1.7, 5.59, 5.68], [8.61, 13.88, 8.59], [3.84, 8.6, 4.52], [8.26, 6.84, 12.3], [3.75, 13.43, 11.67], [1.37, 8.08, 2.0], [11.94, 8.38, 6.97], [8.19, 5.89, 1.68], [9.78, 9.97, 4.39], [13.16, 11.42, 1.99], [1.31, 13.28, 4.87], [7.21, 7.38, 4.81], [2.49, 0.58, 8.35], [2.3, 8.28, 8.9], [11.3, 11.52, 8.44], [13.71, 3.5, 12.42], [9.05, 12.84, 1.89], [0.26, 9.96, 5.48], [12.4, 8.99, 10.86], [6.85, 13.22, 5.07], [4.44, 5.68, 2.2], [5.96, 1.93, 9.98], [7.11, 9.4, 0.6], [10.64, 12.72, 12.77], [13.97, 13.14, 10.23], [3.08, 1.63, 0.28], [7.33, 10.45, 7.58], [0.16, 13.64, 13.79], [6.65, 0.25, 13.87], [11.43, 14.01, 5.24], [3.16, 4.56, 10.68]]}}, "density": {"method": "The volume that VASP's r²SCAN+rVV10 gave after the learned potential's quench.", "known_error": "It was about 4% under the measured density in 32 chalcogenide glasses and films.", "g_per_cm3": 5.36}, "thermal_conductivity": {"method": "Calculated by the harmonic theory of Allen and Feldman, in r²SCAN+rVV10 without spin, by our plane-wave PAW DFT code. That relaxed the cell's atoms again at its volume, to 0.003 eV/Å, and found its force constants by perturbation theory, at 300 eV and Γ. They were interpolated to 4×4×4 wavevectors. The long-ranged forces of the Born charges are left out in this cell, and the levels there are smeared by 0.05 eV. A mode's diffusivity sums its couplings to the others by the heat flux, and we gave that sum's delta function a Gaussian's standard deviation of 0.37 meV, which is four spacings of the lower half of the modes. The modes have Bose–Einstein statistics, and the structure is frozen at every temperature. Anharmonicity, the long free paths of sound waves, any electrons' heat and a film's interfaces are left out.", "known_error": "It usually reads low, and it failed its check on changes. For about 35 chalcogenide glasses and films at room temperature, it gave a median of about 0.75 of the measured value, and 0.6 to 1.15 for eight in ten. Most bulk selenides read about 0.7, as did Ge₂Sb₂Te₅, the best-measured film, while one laboratory's films and two Te-rich glasses mostly read high. It followed the changes among bulk Ge–Ga–Se glasses, but among like tellurides it did worse than assuming none. Other temperatures are unchecked, and many such glasses soften or crystallise below 600 K.", "at_300_k_w_per_m_k": 0.172, "along_x_y_and_z_at_300_k_w_per_m_k": [0.165, 0.167, 0.185], "by_temperature_w_per_m_k": {"100 K": 0.158, "150 K": 0.166, "200 K": 0.17, "250 K": 0.171, "300 K": 0.172, "400 K": 0.173, "500 K": 0.173, "600 K": 0.174}, "notes_on_the_results": {"cautions": ["Its response to a field was very uneven, or off by over 10% by the program's estimate, so it was run again without the field."]}}, "run_times": ["r²SCAN+rVV10 relaxation, perturbation theory with a field and Allen–Feldman sums in our DFT code (98 atoms): 1,164 s on 16 vCPUs (AMD EPYC).", "r²SCAN+rVV10 relaxation, perturbation theory and Allen–Feldman sums in our DFT code (98 atoms): 812 s on 16 vCPUs (AMD EPYC)."]}